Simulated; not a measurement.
{"formula": "YB3O6", "space_group": "Ibam", "property": "point defect", "of": {"defect": "F on O's site", "site": ["O", "8j", 0.0664, 0.1588, 0]}, "method": {"name": "HSE06 supercell at one k-point, with the atoms held where r²SCAN left them after a search in PBEsol, and corrected for its size", "program": "VASP 6.6.1, with our DFT code for the band gap and the permittivities, and pydefect 0.10.1 for the correction"}, "notes": ["Charges from +1 to −1 were calculated, in a supercell of 80 atoms whose images lie 9.8 Å apart. There, at one mean-value k-point, away from Γ, VASP relaxed twelve defect structures with PBEsol, and then, with r²SCAN, the best at each charge that the defect held. A relaxation stops, often at its first step in the second functional, once it is predicted to gain under 4 meV more in the first or 8 meV in the second, and that gain is counted. One that runs out of steps may have up to 50 meV left. The size correction (after Kumagai and Oba) uses a static permittivity of 7.4 to 8.9 by axis. Of three sites it is on the one that is lowest at a charge of +1, by 0.34 and 0.34 eV in PBEsol. Its other charges were started only there, and on another site its levels may differ.", "Only the nearest neighbours are listed, so longer bonds may be left out.", "The remaining notes are on the crystal's structure and ground state.", "The gap in r²SCAN is typically 20 to 30% too narrow, by our tests."], "caution": "Some of these results are doubtful; see the notes after them.", "values": {"host_band_gap_eV": 6.93, "stable_charges": [1, -1], "transition_levels": [{"charges": "+1/-1", "above_valence_band_eV": 4.65, "below_conduction_band_eV": 2.27}]}, "structure": {"cell": {"a": 6.062, "b": 8.327, "c": 7.759}, "sites": [["Y", "4a", 0, 0, 0.25], ["B", "4b", 0.5, 0, 0.25], ["B", "8j", 0.1199, 0.3142, 0], ["O", "8j", 0.0664, 0.1588, 0], ["O", "16k", 0.1529, 0.3997, 0.1519]], "relaxed_in": "r²SCAN", "starting_structure": "a calculated one from the Materials Project"}, "ground_state": {"method": "r²SCAN", "program": "our DFT code", "energy_above_hull_meV_per_atom": 0, "magnetic_order": "none"}, "notes_on_the_results": {"notes": ["VASP then ran HSE06 on three of the defect's structures and on the perfect cell, with the atoms held. Those are the states that were stable in r²SCAN or might become so, and the hybrid hasn't tested any other charge. The valence-band top is the perfect cell's highest level, moved by r²SCAN's step from its k-point to the true top, and the gap of 6.9 eV is HSE06's by our DFT code.", "As the Fermi level rises through the gap, the defect's charge goes from +1 to −1. (+1/−1) lies 4.65 eV above the valence-band top and 2.27 eV below the conduction-band bottom. It takes more than one electron at once (negative U), and there the charge 0 lies 0.54 eV higher.", "Counting from the valence-band top, the study from r²SCAN's energies, in the same gap, has (+1/−1) at 4.57 eV.", "At a charge of +1, it has 1 B at 1.42 Å, where O had 1 B at 1.33 Å. At a charge of −1, it has 1 B at 1.58 Å, where O had 1 B at 1.33 Å, and lies 0.5 Å off the site.", "HSE06 often makes so wide a gap too narrow, by a few tenths of an eV or, in the widest, by over 2 eV, so levels may lie further from one edge or both than is given, and one just inside the true gap may be missed.", "Another form of this crystal is 1 meV per atom lower, so this one may be unstable to a distortion that this supercell can't hold.", "The remaining notes are on the crystal's structure and ground state.", "The crystal's relaxation began in space group C2/c with 20 atoms in the primitive cell, and ended within 0.03 Å of the higher symmetry of space group Ibam."], "on_the_method": {"known_error": "Twenty donors' levels were 0.13 eV from measured ones on average, but the eight deeper than 0.1 eV were 0.3 off and the worst 1.2."}}, "run_times": {"this_property": ["Our DFT code, r²SCAN single point (20 atoms, 45 k-points): 13 s on 4 vCPUs (Intel Xeon).", "Our DFT code, r²SCAN single point (20 atoms, 6×6×6 k-mesh): 7 s on 16 vCPUs (AMD EPYC).", "Our DFT code, HSE06 single point with band energies (20 atoms, 3×3×3 k-mesh, bands at 1 k-point): 21 s on 16 vCPUs (AMD EPYC).", "Our DFT code, r²SCAN single point with band energies (20 atoms, 100 k-points, bands at 4 k-points): 10 s on 4 vCPUs (Intel Xeon).", "Our DFT code, r²SCAN DFPT Γ-point phonons, permittivity and Born charges with their ground state (20 atoms, 45 k-points, further k-points of its own for the field's response): 19 s on 16 vCPUs (AMD EPYC).", "pydefect, finite-size charge corrections, 13 runs: 2 to 3 s each on 4 vCPUs, summing to 32 s.", "Its runs, timed or not, include those on the perfect crystal, and the semilocal search for the defect's structures."]}}